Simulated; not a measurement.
{"formula": "La8RuGe2", "space_group": "C2/m", "property": "orbital make-up of the electronic states", "method": {"name": "r²SCAN, with Löwdin's projections of the states", "program": "our DFT code", "known_error": "In our tests on 61 crystals, our DFT code and VASP agreed within 0.05 eV on a centre and 1 point on a share nine times in ten, but another choice of orbitals often changes a share by 10 to 60% of itself, and typically moves a centre by 0.1 eV, or by 0.3 for an early metal's d and 0.7 for a metal's p."}, "notes": ["Our DFT code projects the states on free atoms' orbitals, made orthogonal by Löwdin's method, and our own script averages over energy, so counts and shares are approximate.", "A shell's centre is the mean energy of the middle 80% of its filled states, over all its element's atoms, and its marks are the means around their 10% and 90% points. Its count includes its share of the bonds, so a formally empty shell has one too.", "Energies are from the Fermi level, and states are counted down to −12 eV, or −17 for La 5d, Ge 4s and Ge 4p. A shell may have gaps between its marks, so its centre is a mean and needn't be a level. Weight in a distant band can pull a mark far out, and the centre too.", "Densities of states are of both spins, and are converged to about 5%, except beside narrow peaks and in dips. Those at the Fermi level are averaged over about 0.1 eV, so beside a steep edge they take in its tail.", "The rest of the states lies in shells that aren't named, such as most elements' outer s, or in no orbital, as between the atoms. Most metals' empty p shells aren't projected on, so their neighbours' counts and shares take in part of that weight.", "The d shell of La is wide enough to take in part of the neighbours' states, so its weight in the filled states and at the Fermi level can be too high.", "The f shell of La is empty in the free atom, so its count is mixed in from other states, and its weight in the filled states and at the Fermi level depends much on the projection."], "caution": "The crystal's structure or ground state is in some doubt; see the notes after the results.", "structure": {"cell": {"a": 18.679, "b": 4.497, "c": 8.302, "beta": 98}, "sites": [["La", "4i", 0.0935, 0, 0.5021], ["La", "4i", 0.155, 0, 0.0015], ["La", "4i", 0.2836, 0, 0.6485], ["La", "4i", 0.4947, 0, 0.2119], ["Ru", "2a", 0, 0, 0], ["Ge", "4i", 0.3225, 0, 0.2636]], "relaxed_in": "r²SCAN", "starting_structure": "a calculated one from the Alexandria database"}, "values": {"filled_shells": {"La 5d": {"electrons_per_atom": 2.2, "centre_eV": -1.36, "lower_mark_eV": -3.5, "upper_mark_eV": -0.2}, "La 4f": {"electrons_per_atom": 0.1, "centre_eV": -1.16, "lower_mark_eV": -2.4, "upper_mark_eV": -0.2}, "Ru 4d": {"electrons_per_atom": 7.4, "centre_eV": -2.07, "lower_mark_eV": -2.6, "upper_mark_eV": -1.3}, "Ge 4s": {"electrons_per_atom": 1.4, "centre_eV": -7.92, "lower_mark_eV": -8.1, "upper_mark_eV": -7.5}, "Ge 4p": {"electrons_per_atom": 2.9, "centre_eV": -1.83, "lower_mark_eV": -2.6, "upper_mark_eV": -0.8}}, "states_at_the_fermi_level_per_eV_per_atom": 0.92, "mean_states_per_eV_per_atom_in_ranges_from_the_fermi_level": {"−1.5 to 0 eV": 0.87, "−0.3 to 0 eV": 0.95, "0 to 0.3 eV": 1.05, "0 to 1.5 eV": 1.28}, "shares_at_the_fermi_level_percent": {"La 5d": 71, "La 4f": 7, "Ge 4p": 5, "Ru 4d": 3, "the rest": 13}, "states_at_the_fermi_level_per_eV_per_atom_of_its_element": {"La 5d": 0.9, "La 4f": 0.091, "Ru 4d": 0.35, "Ge 4s": 0.021, "Ge 4p": 0.24}}, "ground_state": {"method": "r²SCAN", "program": "our DFT code", "energy_above_hull_meV_per_atom": 94, "magnetic_order": "antiferromagnetic", "kind_of_order_is_decided_in_this_method": false}, "notes_on_the_results": {"notes": ["Within 1.5 eV of the Fermi level the density of states, per eV and atom and averaged over about 0.1 eV, is highest (1.77) at the upper end of that range. Within 1.5 eV of the Fermi level it is lowest (0.64) at −1.25 eV.", "The remaining notes are on the crystal's structure and ground state.", "Started from a learned potential's guess instead, DFT relaxes the crystal into another form, with space group C2/m and 33.43 Å³ per atom, which is 25 meV per atom lower, and which the energy above the hull doesn't count.", "The magnetic order is undecided, since the lowest states are too close to rank with confidence. DFT often gives a metal weak moments that the real one lacks, so this one's may not be real."]}, "run_times": {"this_property": ["Our DFT code, r²SCAN single point with density of states (22 atoms, 120 k-points, 480-point k-mesh for the density of states, spin-polarised): 8.9 min on 16 vCPUs (Intel Xeon)."]}}